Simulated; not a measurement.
{"material": "amorphous Hf₆₂Al₃₈ oxide", "family": "optical oxide films and glasses", "design": {"base": "Hf", "second": "Al", "second_percent": 38, "third": null, "third_percent": 0, "fourth": null, "fourth_percent": 0}, "nominal_atomic_percent": {"Al": 13.52, "Hf": 22.06, "O": 64.41}, "method": "One cell of this glass, which learned potentials quenched from the melt and DFT then relaxed. One cell's values scatter about the glass's. Springs kept the hot anions from pairing. So fast a quench leaves more disorder than a real glass has, and the composition may really crystallise or unmix. VASP then calculated the cells in r²SCAN+rVV10 at one k-point, without spin. A cell counts as relaxed if no force is over 0.15 eV/Å. A learned potential proposes how the ions follow a strain or a field, and directions in which it slides are pinned. That can leave one cell's modulus a fifth too high. The moduli are Voigt's averages, an upper bound. Neighbours are counted within 1.32 times the cation's usual distance to its three nearest anions, and their means are over the cations. The mean bond length averages each kind of bond's median. The formation energy is from the elements' crystals and molecules, whose runs had their own cutoff and k-meshes, with no correction. The electrons' responses are plain r²SCAN's. The spectrum is of independent electrons on a finer mesh, with the empty bands raised by HSE06's shift. Tauc's line is fitted where α is 30,000 to 200,000 per cm, and no gap is given where it ends well below the cells' lowest transitions. The index is at 633 nm, from ε∞ in a finite field, with that spectrum's dispersion.", "check_against_measurements": {"summary": "Against measurements on dense films and bulk glasses of oxides and oxynitrides, this method's mean error, and its root-mean-square error in a change, were: density 1% low and 5% (45 cases); Young's modulus 18% low and 21% (29 cases); index 1% high and 3% (34 cases); dielectric constant κ 3% low and 37% (76 cases); Tauc gap 13% low and 23% (31 cases, and 1 with no value). Over amorphous materials of all sorts, they were 1% high and 2% for 50 bond lengths, and 1% high and 13% for 53 coordination numbers. No formation energy or thermal conductivity was compared.", "properties": {"density": {"bar": "met", "least_change_taken_as_resolved": "12%"}, "Young's modulus": {"bar": "missed, with an error in a change of 21% (23% among films), against a bar of 11% and 64% for predicting no change", "least_change_taken_as_resolved": "26%"}, "refractive index": {"bar": "missed, with an error in a change of 4.1% among films, against a bar of 3.5% and 19% for predicting no change", "least_change_taken_as_resolved": "7%"}, "dielectric constant κ": {"bar": "missed, with an error in a change of 37% (45% among films), against a bar of 15% and 90% for predicting no change", "least_change_taken_as_resolved": "57%"}, "Tauc gap": {"bar": "missed, with an error in a change of 23%, against a bar of 9% and 39% for predicting no change", "least_change_taken_as_resolved": "26%"}, "mean bond length": {"bar": "missed, with an error in a change of 2.7% among films, against a bar of 2% and 22% for predicting no change", "least_change_taken_as_resolved": "4%"}, "mean coordination number": {"bar": "missed, with an error in a change of 13% (15% among films), against a bar of 10% and 69% for predicting no change", "least_change_taken_as_resolved": "17%"}}}, "atoms_in_the_cell": {"Al": 14, "Hf": 22, "O": 65}, "density_g_per_cm3": 7.355, "youngs_modulus_gpa": 149.42, "mean_coordination": 5.611, "mean_bond_length_angstrom": 2.007, "formation_energy_ev_per_atom": -3.539, "static_dielectric_constant": 14.827, "refractive_index": 1.948, "tauc_gap_ev": 5.563, "bulk_modulus_gpa": 130.554, "shear_modulus_gpa": 57.063, "electronic_dielectric_constant": 3.699, "hse06_gap_between_levels_at_gamma_ev": 4.938, "failures": [], "structure_from_the_learned_potential": {"cubic_cell_side_angstrom": 10.659, "positions_angstrom": {"Al": [[4.136, 1.518, 3.575], [2.461, 0.313, 0.896], [3.683, 4.096, 4.406], [3.052, 3.524, 10.508], [9.698, 1.793, 6.825], [9.432, 6.941, 5.028], [8.061, 2.286, 1.241], [6.953, 10.596, 2.762], [5.833, 3.623, 2.192], [5.325, 2.811, 6.767], [0.048, 1.1, 3.892], [6.14, 3.16, 9.749], [9.011, 4.966, 10.653], [8.962, 9.732, 4.79]], "Hf": [[5.791, 6.044, 5.735], [5.453, 6.177, 10.493], [8.215, 5.448, 2.895], [2.687, 9.458, 3.778], [7.666, 8.069, 7.648], [4.097, 0.595, 9.029], [3.278, 8.0, 7.695], [7.997, 0.564, 8.886], [8.324, 4.42, 7.901], [0.296, 7.282, 2.136], [2.373, 1.248, 6.192], [0.597, 10.067, 8.9], [0.406, 3.564, 1.805], [0.016, 4.246, 5.391], [5.129, 7.033, 2.748], [8.015, 8.118, 0.294], [0.796, 5.438, 8.923], [2.269, 6.568, 5.365], [7.63, 2.1, 4.584], [9.817, 10.569, 1.409], [2.713, 7.964, 0.191], [5.666, 10.055, 5.925]], "O": [[10.361, 4.469, 7.42], [2.672, 8.576, 5.793], [5.841, 1.163, 3.269], [9.97, 8.651, 0.893], [4.092, 7.233, 9.417], [8.687, 6.361, 1.05], [6.054, 1.303, 9.294], [8.908, 5.269, 4.771], [8.683, 3.138, 5.977], [2.025, 4.577, 4.956], [6.271, 3.633, 7.961], [4.337, 3.28, 2.941], [4.57, 8.766, 3.452], [3.519, 9.902, 10.478], [2.241, 4.214, 9.154], [7.476, 6.035, 6.932], [4.744, 4.191, 10.267], [3.98, 0.107, 5.038], [9.862, 0.272, 7.784], [6.202, 7.701, 1.105], [0.295, 6.346, 5.51], [4.099, 6.478, 6.651], [0.678, 2.318, 6.36], [3.141, 0.524, 2.523], [1.394, 0.244, 4.701], [7.113, 3.669, 3.483], [6.852, 7.288, 9.355], [10.473, 2.905, 3.868], [1.792, 6.524, 7.485], [6.705, 6.533, 3.975], [8.653, 2.33, 8.257], [9.293, 0.813, 5.256], [10.009, 10.036, 3.383], [7.526, 4.343, 9.88], [2.098, 0.312, 8.05], [7.694, 9.785, 1.422], [0.798, 0.152, 0.008], [9.309, 5.929, 9.099], [3.261, 2.418, 4.869], [6.131, 8.095, 6.285], [1.934, 9.112, 1.732], [6.396, 2.587, 0.873], [2.238, 3.776, 1.368], [9.038, 8.387, 5.985], [4.491, 9.748, 7.663], [8.772, 1.158, 0.086], [1.723, 8.454, 9.035], [3.881, 6.621, 1.188], [6.176, 5.284, 1.721], [8.808, 3.828, 1.537], [7.246, 9.949, 4.393], [7.181, 10.083, 7.388], [4.078, 5.909, 4.136], [0.414, 1.389, 2.098], [1.708, 7.567, 3.613], [8.668, 9.205, 9.278], [8.288, 1.257, 2.685], [10.588, 4.181, 10.532], [3.962, 1.956, 7.462], [6.263, 1.511, 5.944], [10.613, 5.351, 2.648], [3.181, 1.728, 10.497], [5.126, 4.097, 5.589], [1.151, 6.7, 0.313], [9.241, 7.451, 3.368]]}}, "structure_relaxed_by_dft": {"cubic_cell_side_angstrom": 10.646, "positions_angstrom": {"Al": [[4.13, 1.517, 3.581], [2.462, 0.304, 0.895], [3.681, 4.095, 4.402], [3.045, 3.519, 10.495], [9.681, 1.796, 6.812], [9.412, 6.924, 5.03], [8.054, 2.276, 1.236], [6.937, 10.57, 2.747], [5.824, 3.617, 2.189], [5.317, 2.803, 6.757], [0.051, 1.1, 3.883], [6.132, 3.156, 9.738], [9.002, 4.964, 10.644], [8.97, 9.708, 4.772]], "Hf": [[5.778, 6.043, 5.729], [5.45, 6.169, 10.475], [8.201, 5.433, 2.896], [2.68, 9.451, 3.784], [7.66, 8.061, 7.633], [4.089, 0.59, 9.017], [3.266, 8.0, 7.697], [7.986, 0.562, 8.869], [8.306, 4.42, 7.892], [0.289, 7.285, 2.143], [2.368, 1.246, 6.199], [0.564, 10.026, 8.892], [0.404, 3.568, 1.802], [0.014, 4.24, 5.38], [5.127, 7.029, 2.746], [8.019, 8.1, 0.285], [0.793, 5.436, 8.909], [2.265, 6.561, 5.362], [7.625, 2.075, 4.57], [9.818, 10.562, 1.398], [2.712, 7.945, 0.201], [5.658, 10.037, 5.902]], "O": [[10.342, 4.472, 7.41], [2.671, 8.576, 5.785], [5.838, 1.153, 3.276], [9.961, 8.639, 0.881], [4.09, 7.226, 9.407], [8.682, 6.352, 1.06], [6.044, 1.305, 9.283], [8.883, 5.258, 4.773], [8.667, 3.131, 5.969], [2.022, 4.572, 4.939], [6.261, 3.632, 7.953], [4.333, 3.271, 2.94], [4.586, 8.768, 3.473], [3.525, 9.88, 10.469], [2.244, 4.212, 9.135], [7.471, 6.032, 6.918], [4.734, 4.181, 10.258], [3.96, 0.113, 5.041], [9.847, 0.287, 7.768], [6.207, 7.682, 1.101], [0.291, 6.334, 5.496], [4.083, 6.482, 6.642], [0.673, 2.324, 6.344], [3.138, 0.522, 2.525], [1.392, 0.246, 4.698], [7.112, 3.652, 3.472], [6.848, 7.281, 9.341], [10.439, 2.899, 3.856], [1.778, 6.528, 7.471], [6.697, 6.523, 3.969], [8.629, 2.328, 8.242], [9.291, 0.807, 5.243], [10.018, 10.017, 3.367], [7.515, 4.347, 9.87], [2.083, 0.282, 8.04], [7.685, 9.774, 1.403], [0.806, 0.145, 10.644], [9.297, 5.942, 9.101], [3.261, 2.42, 4.878], [6.119, 8.078, 6.265], [1.923, 9.106, 1.733], [6.394, 2.588, 0.87], [2.238, 3.798, 1.367], [9.035, 8.379, 5.982], [4.492, 9.739, 7.655], [8.763, 1.155, 0.076], [1.711, 8.432, 9.043], [3.886, 6.612, 1.191], [6.164, 5.277, 1.723], [8.803, 3.818, 1.53], [7.253, 9.948, 4.389], [7.155, 10.062, 7.383], [4.075, 5.909, 4.135], [0.423, 1.399, 2.088], [1.708, 7.561, 3.608], [8.697, 9.189, 9.243], [8.285, 1.242, 2.675], [10.573, 4.173, 10.51], [3.953, 1.957, 7.466], [6.251, 1.502, 5.942], [10.585, 5.347, 2.659], [3.164, 1.721, 10.484], [5.119, 4.094, 5.586], [1.145, 6.687, 0.326], [9.224, 7.452, 3.374]]}}, "run_times": ["melt and quench on the learned potential PET-MAD-S 1.6 (with VASP's single points, to correct its pressure), 4 runs (101 to 104 atoms): 3,769 to 8,519 s each on 4 vCPUs (AMD EPYC, Intel Xeon).", "r²SCAN+rVV10 relaxation in VASP, 6 runs (101 to 104 atoms): 342 to 562 s each on 16 vCPUs (AMD EPYC, Intel Xeon).", "r²SCAN response to a field in VASP, 4 runs (101 to 104 atoms): 656 to 1,629 s each on 16 vCPUs (AMD EPYC, Intel Xeon).", "r²SCAN+rVV10 force constants in VASP, 4 runs (101 to 104 atoms): 468 to 982 s each on 16 vCPUs (AMD EPYC, Intel Xeon).", "r²SCAN+rVV10 elastic constants in VASP, 6 runs (101 to 104 atoms): 790 to 1,553 s each on 16 vCPUs (AMD EPYC, Intel Xeon).", "HSE06 levels in VASP, 4 runs (101 to 104 atoms): 134 to 232 s each on 16 vCPUs (AMD EPYC, Intel Xeon).", "r²SCAN optical spectrum in VASP, 4 runs (101 to 104 atoms): 490 to 878 s each on 16 vCPUs (AMD EPYC, Intel Xeon).", "melt and quench on the learned potential PET-MAD-S 1.6, 2 runs (104 atoms): 3,423 to 3,674 s each on 4 vCPUs (Intel Xeon)."]}